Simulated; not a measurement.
{"what": "The passage of one Br atom through graphene with a divacancy whose 4 rim atoms are replaced by N.", "series": ["Non-metal atoms through graphene with a divacancy whose 4 rim atoms are replaced by N (the atom changes)", "Br atoms through openings in graphene (the opening changes)"], "method": "Plane-wave PAW DFT in VASP 6.6.1, with Gaussian smearing of 0.05 eV, and a correction of the energy for the cell's dipole. Structures, and every value that names no other method, are from r²SCAN+rVV10 on a shifted 2×2 k-mesh, at its own lattice constant. Structures, paths and vibrations are on quicker settings (450 eV, coarser grids and softer datasets), and the values under energies are single points at 500 eV. At each minimum and top the next lower total moment was tried too. So was the next higher, if the free guest and the empty sheet have that much, if moments were opposed, or if the gap for turning a spin was under 1.2 eV. Where a low-lying state had two or more unpaired electrons on separate atoms, one start with those opposed was tried as well. The values of HSE06+D3(BJ), rev-vdW-DF2, RPBE+D3(0) are single points at those structures, from r²SCAN+rVV10's lowest spin state and any of another total within 0.4 eV, and not their own minima or saddles. D3 is added by the library dftd3, with no three-body term. Each value under energies includes the change that r²SCAN+rVV10 gave on a shifted 4×4 k-mesh. The periodic cell is neutral, with one guest, and the sheet free-standing, with no substrate or field. Spin is collinear, with no spin–orbit coupling. Energies are static, with no zero-point or thermal terms, except where they say so.", "search": "The learned potential PET-MAD-S 1.6 proposed the structures: it dropped the atom on up to ten spots of each face (or of one, where they're alike) and put it at 16 random places in the sheet, all within 2.5 Å of the defect's middle, and relaxed 2 ways through, of which 1 had its minima relaxed in DFT. The minima and tops given here were then relaxed in r²SCAN+rVV10, with every atom free and the cell fixed, by our own optimiser. A hop's images were roughly relaxed across it, each with a spring to its proposed place, and its saddle was then converged with no spring. A saddle's order was tested only in the guest's own vibrations. The atom was also dropped into the widest channel in r²SCAN+rVV10 itself, and straight over the potential's best landing if that lay within the sheet and no other drop had reached it. The path is the lowest over all those hops, which may be joined through copies by symmetry. Hops that looked far lower than the highest weren't climbed. No path was tried on which the atom stays behind in place of one of the sheet's, or carries one away, so a lower route may exist.", "lab_check": "This kind missed its only measured barrier: r²SCAN+rVV10 gives 4.2 eV for H through flat graphene, four times the 1.0 eV that one lab infers for it (Sun et al., arXiv:1912.09220), perhaps of another process. H's binding to graphene is within 3% of a value inferred from its lifetime on graphite, and Si's bond in graphene's vacancy within 4% of its imaged length. Six of seven observed sites or moments are right. The exception is H on h-BN, which is seen on B in a thin film, and here rests unbonded. Nothing is checked for the chalcogenides, or for a barrier at a defect.", "known_errors": "The search can miss a lower path or minimum. Two random cases that were searched again, harder and from another seed, gave the same within 1 meV, which is too few to say how often. The cell's size is still untested for atoms. The other functionals are at the main one's lattice constant, so part of their spread is strain. In graphene and h-BN, RPBE gains about 0.8 eV for each Å by which the sheet's bonds lengthen in all, which can be most of a low barrier, and rev-vdW-DF2 a third of that. ", "definitions": "A minimum counts if the guest has pulled none of the sheet's atoms from its place and lies within 3.3 Å of the defect's axis, or else only where no other was found. A landing is the lowest such one that an atom dropped from that side relaxed into, which can lie within the sheet, or any lower one on the paths at over 0.5 Å from the middle on that side, if the way from there has the same top. A barrier is the path's top over that landing, so it leaves out the energy to get away again afterwards. The binding energy is the free atom's and the empty sheet's, less that of the deepest minimum that counts, which needn't lie on the path. A height is over the sheet's middle plane, as that lies about the atom. ", "empty_sheet": {"cell": "C66N4", "lattice_constant_A": 2.456, "faces_are_alike": true, "widest_straight_channel_radius_to_the_nuclei_A": 1.91, "buckling_A": 0.31, "cell_moment_muB": 0, "about": "It was relaxed from the lowest form that an earlier search, in our DFT code, had found from starts near the plain cut. One whose atoms have hopped to other sites could be lower.", "largest_move_as_the_opening_relaxed_A": 0.17}, "free_atom_moment_muB": {"r²SCAN+rVV10": 1.0, "HSE06+D3(BJ)": 1.0, "rev-vdW-DF2": 1.0, "RPBE+D3(0)": 1.0}, "outcome": "In r²SCAN+rVV10 the top lies 2.7 eV over the free atom, so a landed atom leaves the sheet more easily than it passes, unless leaving has as high a barrier, which wasn't calculated.", "energies": {"barrier_from_above_eV": {"r²SCAN+rVV10": 3.44, "HSE06+D3(BJ)": 3.63, "rev-vdW-DF2": 3.05, "RPBE+D3(0)": 3.59}, "binding_energy_eV": {"r²SCAN+rVV10": 0.7, "HSE06+D3(BJ)": 0.54, "rev-vdW-DF2": 0.83, "RPBE+D3(0)": 0.69}, "top_over_the_free_atom_eV": {"r²SCAN+rVV10": 2.74, "HSE06+D3(BJ)": 3.1, "rev-vdW-DF2": 2.23, "RPBE+D3(0)": 2.91}, "deepest_minimum_over_half_a_molecule_of_Br₂_eV": {"r²SCAN+rVV10": 0.45, "HSE06+D3(BJ)": 0.61, "rev-vdW-DF2": 0.41, "RPBE+D3(0)": 0.43}, "top_over_half_a_molecule_of_Br₂_eV": {"r²SCAN+rVV10": 3.9, "HSE06+D3(BJ)": 4.25, "rev-vdW-DF2": 3.46, "RPBE+D3(0)": 4.02}, "deepest_minimum_over_an_adatom_on_the_perfect_sheet_eV": {"r²SCAN+rVV10": 0.04, "HSE06+D3(BJ)": 0.04, "rev-vdW-DF2": 0.04, "RPBE+D3(0)": 0.11}, "top_over_an_adatom_on_the_perfect_sheet_eV": {"r²SCAN+rVV10": 3.48, "HSE06+D3(BJ)": 3.68, "rev-vdW-DF2": 3.09, "RPBE+D3(0)": 3.71}}, "agreement": {"barrier_from_above": "The 4 functionals span 0.58 eV (17% of r²SCAN+rVV10's value), and agree on the sign.", "binding_energy": "The 4 functionals span 0.29 eV (41% of r²SCAN+rVV10's value), and agree on the sign.", "top_over_the_free_atom": "The 4 functionals span 0.87 eV (32% of r²SCAN+rVV10's value), and agree on the sign."}, "the_guest's_vibrations_per_cm": {"about": "Harmonic, and negative where imaginary. The sheet is held still, so the top's lowest, which is taken as the one along the path, can be real. Those under about 100, or 200 for H, are within the noise.", "at_the_landing_from_above": [43, 53, 83], "at_the_top": [-77, 201, 281]}, "what_zero_point_energy_would_add_to_the_barrier_eV": 0.02, "rates": {"about": "Passages a second of an atom at the upper landing, by harmonic transition-state theory with no tunnelling: the prefactor times exp(−barrier/kT). The prefactor has only the guest's own vibrations and zero-point energy, with the sheet held still and soft or imaginary modes taken as at least 50 cm⁻¹, so it's rough, by a factor of ten or more. It leaves out getting away on the far side, and the atom's leaving, pairing or etching the sheet by easier ways.", "at_25_C": {"log10_of_the_prefactor_per_s": 11.0, "log10_of_the_rate_per_s": {"r²SCAN+rVV10": -47.1, "HSE06+D3(BJ)": -50.3, "rev-vdW-DF2": -40.5, "RPBE+D3(0)": -49.7}, "spread_in_decades": 9.8}, "at_400_C": {"log10_of_the_prefactor_per_s": 11.1, "log10_of_the_rate_per_s": {"r²SCAN+rVV10": -14.7, "HSE06+D3(BJ)": -16.1, "rev-vdW-DF2": -11.8, "RPBE+D3(0)": -15.8}, "spread_in_decades": 4.3}}, "landing_from_above": {"height_A": 2.47, "nearest_neighbours_A": {"N": [2.55]}, "moment_in_the_guest's_paw_sphere_muB": 0.48, "guest_bader_charge_e": -0.22, "largest_move_of_a_sheet_atom_A": 0.44, "cell_moment_muB": {"r²SCAN+rVV10": 1.0, "HSE06+D3(BJ)": 1.0, "rev-vdW-DF2": 1.0, "RPBE+D3(0)": 1.0}}, "top_of_the_path": {"height_A": -0.47, "nearest_neighbours_A": {"N": [1.96, 2.13]}, "moment_in_the_guest's_paw_sphere_muB": 0.27, "guest_bader_charge_e": 0.67, "largest_move_of_a_sheet_atom_A": 0.9, "cell_moment_muB": {"r²SCAN+rVV10": 1.0, "HSE06+D3(BJ)": 1.0, "rev-vdW-DF2": 0.89, "RPBE+D3(0)": 0.92}, "about_the_moments": "On the finer k-mesh r²SCAN+rVV10 gives the cell 0.75 μB, so these moments come partly from the coarser one.", "energy_of_deforming_the_sheet_alone_eV": 1.51}, "path": {"about": "From above to below, in r²SCAN+rVV10 on the quicker settings and the coarser mesh. Energies count from the landing from above, and the images' include the smearing's entropy. Images are only roughly relaxed, on springs, and can lie a few per cent over a saddle. Of two humps in a hop that mirror each other only one was climbed.", "steps": [{"minimum_eV": 0.0, "height_A": 2.47, "nearest_neighbours_A": {"N": [2.55]}}, {"hop": "climbed", "top_eV": 3.47, "images_height_A": [2.47, 2.17, 1.7, 1.19, 0.48, 0.36, -0.0], "images_eV": [0.0, 0.1, 0.73, 2.0, 3.47, 3.21, 3.05], "images_cell_moment_muB": [1.0, 1.0, 1.0, 1.0, 1.0, 0.0, 0.0]}, {"minimum_eV": 3.05, "height_A": -0.0, "nearest_neighbours_A": {"N": [2.0, 2.0, 2.0, 2.0]}}, {"hop": "climbed", "top_eV": 3.47, "images_height_A": [-0.0, -0.47, -0.96, -1.24, -1.74, -2.2, -2.47], "images_eV": [3.05, 3.47, 2.89, 1.92, 0.64, 0.09, 0.0], "images_cell_moment_muB": [0.0, 1.0, 1.0, 1.0, 1.0, 1.0, 1.0]}, {"minimum_eV": 0.0, "height_A": -2.47, "nearest_neighbours_A": {"N": [2.55]}}], "crosses_this_far_from_the_axis_A": 0.0}, "structures": {"about": "Cartesian positions in Å, from r²SCAN+rVV10, of the guest and then of 24 of the sheet's atoms about its way.", "cell": [[14.737, 0.0, 0.0], [-7.368, 12.762, 0.0], [0.0, 0.0, 14.0]], "empty": ["C -1.75 2.47 -0.07", "N -0.57 1.83 -0.16", "C -1.82 3.90 -0.04", "C 1.82 -3.90 0.04", "N 0.57 -1.83 0.15", "C 1.75 -2.47 0.07", "N 1.87 0.42 -0.16", "C 3.02 -0.28 -0.07", "C 0.58 2.49 -0.13", "C 1.87 1.75 -0.13", "C -0.60 4.62 -0.05", "C 0.62 3.92 -0.06", "C 2.99 -1.72 0.00", "C 4.29 0.38 -0.04", "C 3.08 2.50 -0.06", "C -4.29 -0.38 0.04", "C -4.31 -1.79 0.05", "C -3.08 -2.50 0.06", "C -3.02 0.28 0.07", "N -1.87 -0.42 0.15", "C -2.99 1.73 0.00", "C -0.62 -3.92 0.06", "C -1.87 -1.75 0.13", "C -0.58 -2.49 0.13"], "landing_from_above": ["Br -0.59 0.59 2.51", "C -1.76 2.47 0.13", "N -0.57 1.85 0.29", "C -1.82 3.90 0.06", "C 1.82 -3.90 -0.07", "N 0.57 -1.83 -0.22", "C 1.75 -2.47 -0.10", "N 1.87 0.42 0.19", "C 3.02 -0.28 0.08", "C 0.59 2.49 0.20", "C 1.87 1.74 0.19", "C -0.60 4.62 0.06", "C 0.62 3.91 0.08", "C 2.99 -1.73 -0.01", "C 4.29 0.38 0.07", "C 3.08 2.50 0.10", "C -4.29 -0.38 -0.05", "C -4.30 -1.79 -0.07", "C -3.08 -2.49 -0.09", "C -3.02 0.28 -0.08", "N -1.87 -0.41 -0.22", "C -3.00 1.72 0.03", "C -0.62 -3.91 -0.10", "C -1.86 -1.74 -0.19", "C -0.58 -2.48 -0.19"], "top_of_the_path": ["Br -0.09 0.11 -0.54", "C -1.77 2.51 0.28", "N -0.61 1.92 0.65", "C -1.82 3.92 0.19", "C 1.83 -3.93 -0.21", "N 0.60 -2.00 -0.73", "C 1.78 -2.52 -0.38", "N 1.89 0.47 0.17", "C 3.01 -0.29 -0.02", "C 0.62 2.56 0.51", "C 1.87 1.82 0.38", "C -0.60 4.65 0.28", "C 0.63 3.95 0.38", "C 2.99 -1.73 -0.21", "C 4.28 0.38 0.06", "C 3.08 2.52 0.31", "C -4.29 -0.37 -0.18", "C -4.30 -1.79 -0.22", "C -3.08 -2.52 -0.30", "C -3.03 0.32 -0.24", "N -1.95 -0.45 -0.63", "C -2.98 1.73 0.02", "C -0.64 -3.96 -0.30", "C -1.87 -1.84 -0.52", "C -0.62 -2.58 -0.55"]}, "run_times": ["r²SCAN+rVV10 relaxations of the perfect sheet's unit in VASP, at eight lattice constants (2 atoms): 292 s on 8 vCPUs (AMD EPYC).", "r²SCAN+rVV10 relaxation in VASP, with any trials of other spin states, 7 runs (70 to 71 atoms): 921 to 16,088 s each on 16 vCPUs (AMD EPYC, Intel Xeon).", "a search for resting places and paths, by the learned potential PET-MAD-S 1.6 (71 atoms): 385 s on 8 vCPUs (AMD EPYC).", "r²SCAN+rVV10 relaxation of one image across its path, in VASP, 11 runs (71 atoms): 1,318 to 7,242 s each on 16 vCPUs (AMD EPYC, Intel Xeon).", "r²SCAN+rVV10 search for a saddle in VASP, with the guest's vibrations and any trials of other spin states there, 2 runs (71 atoms): 10,521 to 12,677 s each on 16 vCPUs (AMD EPYC, Intel Xeon).", "single points in VASP, with any trials of other spin states, by r²SCAN+rVV10, rev-vdW-DF2, RPBE+D3(0), 3 runs (70 to 71 atoms): 3,658 to 8,837 s each on 16 vCPUs (AMD EPYC, Intel Xeon).", "single points in VASP, with any trials of other spin states, by r²SCAN+rVV10, HSE06+D3(BJ), 3 runs (70 to 71 atoms): 1,982 to 4,075 s each on 32 vCPUs (AMD EPYC, Intel Xeon).", "single points in VASP, with any trials of other spin states, by r²SCAN+rVV10 (70 atoms): 1,253 s on 16 vCPUs (AMD EPYC).", "the guest's vibrations by finite differences, in r²SCAN+rVV10, in VASP (71 atoms): 1,164 s on 16 vCPUs (AMD EPYC).", "single points in VASP, with any trials of other spin states, by r²SCAN+rVV10, rev-vdW-DF2, RPBE+D3(0), 2 runs (1 to 2 atoms): 169 to 364 s each on 8 vCPUs (AMD EPYC).", "single points in VASP, with any trials of other spin states, by r²SCAN+rVV10, HSE06+D3(BJ), 2 runs (1 to 2 atoms): 125 to 276 s each on 8 vCPUs (AMD EPYC).", "single points in VASP, with any trials of other spin states, by r²SCAN+rVV10 (1 atoms): 458 s on 8 vCPUs (AMD EPYC).", "r²SCAN+rVV10 relaxation in VASP, with any trials of other spin states (2 atoms): 178 s on 8 vCPUs (AMD EPYC)."]}